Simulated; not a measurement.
{"formula": "CoNi4Zn", "space_group": "P4/mmm", "property": "Bader charges", "method": {"name": "r²SCAN, with Bader's analysis of the density", "program": "our DFT code", "known_error": "In our tests on over 100 crystals, our DFT code's and VASP's mean charges of an element differed by 0.01 e in the median, and by about 0.3 e at most, in perchlorates, where our DFT code's match a calculation with all the electrons."}, "notes": ["Sites are numbered by element in the order of the structure's list, and are given only where an element's atoms differ by 0.05 e or more.", "A Bader charge is not an oxidation state: in a salt it's usually smaller, and in an alloy it also counts how the atoms share the space.", "Our own script averages the atoms' charges, and gives any maximum of the density on a bond between two like atoms of a non-metal or metalloid to those atoms.", "Electrons between the atoms, as in an electride, count as an atom's unless the density has a maximum there.", "The remaining notes are on the crystal's structure and ground state.", "r²SCAN puts the magnetic metals Cr, Fe and Co too low in energy beside many of their compounds, so one that has been made can seem unstable, most of all where that element is among its competing phases.", "r²SCAN can give a metal moments that are too large, or that the real one lacks, and can choose the wrong order."], "caution": "The crystal's structure or ground state is in some doubt; see the notes after the results.", "structure": {"cell": {"a": 2.502, "c": 10.418}, "sites": [["Co", "1a", 0, 0, 0], ["Ni", "2g", 0, 0, 0.3279], ["Ni", "2h", 0.5, 0.5, 0.1642], ["Zn", "1d", 0.5, 0.5, 0.5]], "relaxed_in": "r²SCAN", "starting_structure": "a calculated one from the Alexandria database"}, "values": {"mean_charges_e": {"Co": 0.16, "Ni": -0.1, "Zn": 0.22}, "charges_of_unlike_sites_e": {"Ni1": -0.12, "Ni2": -0.07}, "mean_basin_volumes_Å3": {"Co": 10.5, "Ni": 11.0, "Zn": 10.8}}, "ground_state": {"method": "r²SCAN", "program": "our DFT code", "energy_above_hull_meV_per_atom": 38, "magnetic_order": "antiferromagnetic", "kind_of_order_is_decided_in_this_method": false}, "notes_on_the_results": {"notes": ["The remaining notes are on the crystal's structure and ground state.", "The magnetic order is undecided, since the lowest states are too close to rank with confidence."]}, "run_times": {"this_property": ["Our DFT code, r²SCAN single point with Bader charges (12 atoms, 784 k-points, spin-polarised): 39 s on 16 vCPUs (AMD EPYC)."]}}